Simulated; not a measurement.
{"formula": "Cd4Te3Se", "space_group": "R3m", "property": "lattice thermal conductivity", "of": {"temperature_K": 300}, "method": {"name": "the phonons' Boltzmann equation with three-phonon, four-phonon and isotope scattering, and wave-like tunnelling between branches, on forces from r²SCAN+rVV10", "program": "The DFT code, phono3py 4.13 and FourPhonon 1.3, with our own scripts for the force constants", "known_error": "In our test of r²SCAN near 300 K on 44 crystals that are bonded in three dimensions, it lay typically 13% above single crystals' measured values and 50% above polycrystals', and one in ten was off by a factor of 2."}, "notes": ["Te and Se are ordered here on sites with like surroundings, over which a real sample may mix them at random. The conductivity is the ordered model's. Scattering by disorder is left out, so the disordered alloy's may be several times lower, above all where it mixes unlike masses.", "The conductivity is a mean over directions, for the perfect lattice as it is at 0 K, whether or not that survives to this temperature.", "The force constants were fitted to the forces in 170 randomly displaced supercells, with Born charges found by perturbation theory with r²SCAN.", "The strongest bonds set the cubic forces' share, which says little of a loosely held atom.", "The carriers' medians are weighted by the heat that each mode carries, and that of the free path needn't be the product of the other two. These medians follow whichever modes still carry the heat, so more scattering can raise them.", "Branches are counted from the lowest at each wavevector.", "The phonons' mesh has 1,521 wavevectors, and a listed mode's share of the heat is that of all its equivalent wavevectors together. The modes nearest Γ also stand for the longer waves that the mesh misses, so their shares, and those of the lowest frequencies, depend on the mesh. The four-phonon rates are sampled at random, so the lifetime and share of a mode that is scattered mostly that way can be far off.", "Tunnelling between branches is in the conductivity, and is left out of the shares of the heat and of the medians.", "The grains' walls are taken to scatter every phonon. The values by axis within one grain have the bulk crystal's tunnelling.", "An element's sites are numbered in the order in which the structure lists them.", "Wavevectors q are in the reciprocal axes of the conventional cell.", "The values leave out spin–orbit coupling.", "The remaining notes are on the crystal's structure and ground state.", "Without spin–orbit coupling, a narrow gap in r²SCAN+rVV10 of a compound of Sb, Te, Hg or Tl can be too wide as well as too narrow.", "With spin–orbit coupling a gap in r²SCAN+rVV10 is usually too narrow, so it needn't be nearer the real one than the gap without."], "structure": {"cell": {"a": 4.536, "c": 44.43}, "sites": [["Cd", "3a", 0, 0, 0], ["Cd", "3a", 0, 0, 0.2473], ["Cd", "3a", 0, 0, 0.4948], ["Cd", "3a", 0, 0, 0.7424], ["Te", "3a", 0, 0, 0.184], ["Te", "3a", 0, 0, 0.4315], ["Te", "3a", 0, 0, 0.9364], ["Se", "3a", 0, 0, 0.6829]], "relaxed_in": "r²SCAN+rVV10", "starting_structure": "a calculated one from the Alexandria database"}, "values": {"conductivity_W_per_m_K": 3.3, "conductivity_by_axis_W_per_m_K": {"a": 3.4, "b": 3.4, "c": 3.3}, "isotopically_pure_conductivity_W_per_m_K": 3.4, "conductivity_in_100_nm_grains_W_per_m_K": 1.9, "conductivity_by_axis_within_one_100_nm_grain_W_per_m_K": {"a": 2.0, "b": 2.0, "c": 1.6}, "frequency_below_which_heat_is_carried_in_100_nm_grains_cm-1": {"50%": 31, "90%": 85}, "percent_of_heat_by_the_lowest_three_branches_in_100_nm_grains": 44, "lattice_thermal_diffusivity_mm2_per_s": 2.7, "isochoric_heat_capacity_MJ_per_m3_K": 1.22, "heat_carriers": {"median_free_path_nm": 90, "median_speed_km_per_s": 1.6, "median_lifetime_ps": 48, "percent_of_heat_capacity_that_carries_half_the_heat": 0.98}, "frequency_below_which_heat_is_carried_cm-1": {"50%": 25, "90%": 58}, "percent_of_heat_by_frequency_cm-1": {"0 to 10": 11, "10 to 20": 22, "20 to 30": 32, "30 to 40": 14, "40 to 50": 8, "50 to 60": 4, "60 to 70": 2, "70 to 80": 1, "80 to 90": 2, "over 90": 4}, "percent_of_heat_by_branch": {"1": 21, "2": 24, "3": 13, "4": 7, "5": 5, "6": 3, "7 to 24": 27}, "modes_that_carry_the_most_heat": [{"branch": 3, "at": "q = (1/13, 0, 0)", "equivalent_wavevectors": 6, "frequency_cm-1": 23, "speed_km_per_s": 3.5, "lifetime_ps": 75, "percent_of_heat": 3.9}, {"branch": 2, "at": "q = (1/13, 0, 0)", "equivalent_wavevectors": 6, "frequency_cm-1": 10, "speed_km_per_s": 1.6, "lifetime_ps": 240, "percent_of_heat": 2.5}, {"branch": 3, "at": "q = (0, 0, 1/3)", "equivalent_wavevectors": 2, "frequency_cm-1": 9, "speed_km_per_s": 3.5, "lifetime_ps": 460, "percent_of_heat": 2.4}, {"branch": 1, "at": "q = (1/13, 0, 0)", "equivalent_wavevectors": 6, "frequency_cm-1": 9, "speed_km_per_s": 1.6, "lifetime_ps": 210, "percent_of_heat": 2.2}, {"branch": 5, "at": "q = (1/13, 0, 1/3)", "equivalent_wavevectors": 6, "frequency_cm-1": 25, "speed_km_per_s": 3.3, "lifetime_ps": 50, "percent_of_heat": 2.0}, {"branch": 2, "at": "q = (0, 1/13, 1/3)", "equivalent_wavevectors": 6, "frequency_cm-1": 12, "speed_km_per_s": 1.6, "lifetime_ps": 190, "percent_of_heat": 1.9}, {"branch": 1, "at": "q = (0, 1/13, 1/3)", "equivalent_wavevectors": 6, "frequency_cm-1": 11, "speed_km_per_s": 1.6, "lifetime_ps": 190, "percent_of_heat": 1.8}, {"branch": 4, "at": "q = (0, 1/13, 1/3)", "equivalent_wavevectors": 6, "frequency_cm-1": 22, "speed_km_per_s": 3.2, "lifetime_ps": 48, "percent_of_heat": 1.8}], "heat_capacity_weighted_anharmonic_linewidth_percent_of_frequency": 3.2, "cubic_forces_at_classical_thermal_displacements_percent_of_harmonic": 25, "four_phonon_percent_of_heat_carrying_phonons_scattering": 35, "tunnelling_percent_of_conductivity": 4}, "ground_state": {"method": "r²SCAN+rVV10", "program": "dft", "energy_above_hull_meV_per_atom": 14, "magnetic_order": "none"}, "notes_on_the_results": {"notes": ["The conductivity would be 73% higher without four-phonon scattering, and 1% lower in the relaxation-time approximation. The rise without four-phonon scattering is more than those collisions' share suggests, partly since it rests on modes with little other scattering, which are sampled coarsely.", "Our own correction for the longest sound waves, which phono3py's mesh samples poorly, gives 7% of the conductivity.", "Tunnelling isn't calculated again for the mean values without four-phonon scattering, with one isotope of each element and in grains, but is held at 0.13 W/(m K).", "By the fitted force constants, the lowest optical mode at Γ is 23 cm⁻¹, moving the atoms mostly perpendicular to c, with 52% of its kinetic energy on Cd (22% on Cd4 and 18% on Cd2) and 45% on Te (22% on Te2 and 17% on Te3); and the lowest mode of the waves that double the cell, at q = (0, 0, 3/2), is 14 cm⁻¹, moving the atoms mostly perpendicular to c, with 51% of its kinetic energy on Cd (26% on Cd4 and 15% on Cd1) and 39% on Te (28% on Te2 and 11% on Te1). Under 40 cm⁻¹ the fit can be off by tens of cm⁻¹, and can hide a weak instability.", "A separate calculation of its harmonic spectrum, by frozen waves, found no imaginary mode at its own wavevectors.", "The remaining notes are on the crystal's structure and ground state.", "Another structure of this formula, one from the Materials Project in space group Pmm2, lies 6 meV per atom below the crystal."]}, "run_times": {"this_property": ["Drawing of randomly displaced supercells: 2 s on 4 vCPUs (AMD EPYC).", "r²SCAN+rVV10 single point, 156 runs: from 12 s (40 atoms, 4 k-points) to 43 s (40 atoms, 20 k-points) on 16 vCPUs (AMD EPYC), summing to 47 min.", "r²SCAN+rVV10 single point, 18 runs: from 20 s to 33 s (both of those: 24 atoms, 8 k-points) on 4 vCPUs (AMD EPYC), summing to 7.9 min.", "r²SCAN DFPT permittivity and Born charges with their ground state (8 atoms, 128 k-points, 432-point k-mesh for the density and further k-points of its own for the field's response): 1.9 min on 16 vCPUs (AMD EPYC).", "phono3py and FourPhonon, phonon Boltzmann transport with three-phonon scattering and randomly sampled four-phonon processes, after a fit of force constants to given forces (8 atoms, 1,521 three-phonon q-points): 2.4 min on 16 vCPUs (AMD EPYC).", "Together these used 14 vCPU-hours."]}}